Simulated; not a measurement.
{"series": "SiF3*, on the clean faces of conductors", "what_changes": "the face", "about": "These values are gathered from the members' own records, and the series may have further members that aren't given here. A pair of members is compared in the methods that have both. The methods disagree on it if two put it in opposite orders, each by more than any stated margin, and it's otherwise too close to tell if one is within that margin. Signs are counted likewise. A percentage is null where the mean size is within the margin. Agreement between methods doesn't show that they're right.", "quantities": [{"quantity": "the energy of 3 HF(g) + SiH4(g) → SiF3* + 3.5 H2(g), in eV", "methods_and_checks": ["Plane-wave PAW DFT. rev-vdW-DF2 made the structures and vibrations, from starts that learned potentials proposed, and r²SCAN+rVV10, optB88-vdW and RPBE are single points on those structures. optB88-vdW is close kin to rev-vdW-DF2, so their agreement shows little, and RPBE has no dispersion, so it binds large fragments too weakly. A star marks what is adsorbed. Each fragment is alone in its cell on a clean face, where a film that grows is crowded and rough. Energies are electronic, with no zero-point energy unless they say so. Against 9 binding energies of H, O and small molecules on Ru, Rh and Ir, derived from measurements, the mean absolute error was 0.33 eV (29% of the mean size) in rev-vdW-DF2, 0.49 (43%) in r²SCAN+rVV10, 0.33 (29%) in optB88-vdW and 0.29 (25%) in RPBE. In rev-vdW-DF2, all of them were too strong. RPBE's error is mostly that of NH₃ and two alkanes, which it binds too weakly or not at all. In rev-vdW-DF2, 7 differences between them of over 0.2 eV (0.61 on average) were 25% off, and 100% had the right sign. So rev-vdW-DF2 missed our pass mark (0.2 eV and 25%, with differences under 50% off and 85% right in sign). Trends between faces are barely tested. No measured case had a halogen, a precursor or a large ligand, or was on Mo or a compound."], "members": [{"member": "C49-TiSi₂(021)", "rev-vdW-DF2": -4.46, "r²SCAN+rVV10": -4.82, "optB88-vdW": -4.65, "RPBE": -3.62}, {"member": "C54-TiSi₂(111)", "rev-vdW-DF2": -4.36, "r²SCAN+rVV10": -4.6, "optB88-vdW": -4.53, "RPBE": -3.48}, {"member": "C54-TiSi₂(131)", "rev-vdW-DF2": -5.14, "r²SCAN+rVV10": -5.55, "optB88-vdW": -5.27, "RPBE": -4.1}, {"member": "CoSi(100)", "rev-vdW-DF2": -4.89, "r²SCAN+rVV10": -5.24, "optB88-vdW": -5.09, "RPBE": -4.05}, {"member": "CoSi₂(110)", "rev-vdW-DF2": -4.61, "r²SCAN+rVV10": -5.01, "optB88-vdW": -4.78, "RPBE": -3.76}, {"member": "CoSi₂(111)", "rev-vdW-DF2": -4.72, "r²SCAN+rVV10": -5.14, "optB88-vdW": -4.87, "RPBE": -3.85}, {"member": "CsCl-type RuSi(110)", "rev-vdW-DF2": -4.84, "r²SCAN+rVV10": -5.19, "optB88-vdW": -5.01, "RPBE": -3.97}, {"member": "HfSi(210)", "rev-vdW-DF2": -4.77, "r²SCAN+rVV10": -5.02, "optB88-vdW": -4.96, "RPBE": -3.72}, {"member": "Ir(100)", "rev-vdW-DF2": -5.21, "r²SCAN+rVV10": -5.71, "optB88-vdW": -5.4, "RPBE": -4.32}, {"member": "Ir(111)", "rev-vdW-DF2": -5.14, "r²SCAN+rVV10": -5.64, "optB88-vdW": -5.33, "RPBE": -4.23}, {"member": "Ir(211)", "rev-vdW-DF2": -5.24, "r²SCAN+rVV10": -5.75, "optB88-vdW": -5.41, "RPBE": -4.38}, {"member": "IrSi(011)", "rev-vdW-DF2": -5.07, "r²SCAN+rVV10": -5.56, "optB88-vdW": -5.23, "RPBE": -4.1}, {"member": "MnP-type RhSi(011)", "rev-vdW-DF2": -4.81, "r²SCAN+rVV10": -5.19, "optB88-vdW": -4.98, "RPBE": -3.81}, {"member": "Mo(110)", "rev-vdW-DF2": -5.04, "r²SCAN+rVV10": -5.47, "optB88-vdW": -5.21, "RPBE": -4.06}, {"member": "Mo(111)", "rev-vdW-DF2": -5.58, "r²SCAN+rVV10": -6.2, "optB88-vdW": -5.65, "RPBE": -4.48}, {"member": "Mo(321)", "rev-vdW-DF2": -5.32, "r²SCAN+rVV10": -5.81, "optB88-vdW": -5.44, "RPBE": -4.21}, {"member": "Mo₃Si(110)", "rev-vdW-DF2": -4.6, "r²SCAN+rVV10": -4.83, "optB88-vdW": -4.8, "RPBE": -3.78}, {"member": "Mo₅Si₃(110)", "rev-vdW-DF2": -4.69, "r²SCAN+rVV10": -5.01, "optB88-vdW": -4.87, "RPBE": -3.69}, {"member": "NbSi₂(10-12)", "rev-vdW-DF2": -4.42, "r²SCAN+rVV10": -4.67, "optB88-vdW": -4.58, "RPBE": -3.57}, {"member": "NiSi(010)", "rev-vdW-DF2": -4.53, "r²SCAN+rVV10": -4.94, "optB88-vdW": -4.72, "RPBE": -3.7}, {"member": "NiSi(111)", "rev-vdW-DF2": -4.67, "r²SCAN+rVV10": -5.03, "optB88-vdW": -4.88, "RPBE": -3.92}, {"member": "NiSi₂(111)", "rev-vdW-DF2": -4.41, "r²SCAN+rVV10": -4.76, "optB88-vdW": -4.62, "RPBE": -3.65}, {"member": "Pt(111)", "rev-vdW-DF2": -5.16, "r²SCAN+rVV10": -5.67, "optB88-vdW": -5.35, "RPBE": -4.24}, {"member": "PtSi(011)", "rev-vdW-DF2": -4.67, "r²SCAN+rVV10": -5.07, "optB88-vdW": -4.86, "RPBE": -3.95}, {"member": "Rh(100)", "rev-vdW-DF2": -4.99, "r²SCAN+rVV10": -5.48, "optB88-vdW": -5.18, "RPBE": -4.09}, {"member": "Rh(111)", "rev-vdW-DF2": -4.96, "r²SCAN+rVV10": -5.43, "optB88-vdW": -5.16, "RPBE": -4.07}, {"member": "Rh(211)", "rev-vdW-DF2": -5.03, "r²SCAN+rVV10": -5.53, "optB88-vdW": -5.24, "RPBE": -4.08}, {"member": "Ru(0001)", "rev-vdW-DF2": -4.95, "r²SCAN+rVV10": -5.47, "optB88-vdW": -5.11, "RPBE": -3.93}, {"member": "TaSi₂(10-12)", "rev-vdW-DF2": -4.45, "r²SCAN+rVV10": -4.72, "optB88-vdW": -4.62, "RPBE": -3.61}, {"member": "Ti₅Si₃(0001)", "note": "It has no spin in r²SCAN+rVV10, which would make the slab a stronger magnet. Its energy includes rev-vdW-DF2's change with spin less the clean slab's, of -0.02 eV. It had the program's warning on its electronic state: unconfirmed state.", "rev-vdW-DF2": -5.49, "r²SCAN+rVV10": -5.85, "optB88-vdW": -5.64, "RPBE": -4.41}, {"member": "W(110)", "rev-vdW-DF2": -5.04, "r²SCAN+rVV10": -5.52, "optB88-vdW": -5.19, "RPBE": -4.04}, {"member": "ZrSi₂(021)", "rev-vdW-DF2": -4.72, "r²SCAN+rVV10": -5.09, "optB88-vdW": -4.89, "RPBE": -3.81}, {"member": "hexagonal MoSi₂(10-11)", "rev-vdW-DF2": -4.43, "r²SCAN+rVV10": -4.74, "optB88-vdW": -4.57, "RPBE": -3.47}, {"member": "tetragonal MoSi₂(110)", "rev-vdW-DF2": -4.89, "r²SCAN+rVV10": -5.14, "optB88-vdW": -5.08, "RPBE": -4.05}, {"member": "tetragonal MoSi₂(112)", "rev-vdW-DF2": -4.62, "r²SCAN+rVV10": -4.94, "optB88-vdW": -4.82, "RPBE": -3.95}, {"member": "tetragonal WSi₂(112)", "rev-vdW-DF2": -4.65, "r²SCAN+rVV10": -4.99, "optB88-vdW": -4.85, "RPBE": -3.98}, {"member": "δ-Ni₂Si(100)", "rev-vdW-DF2": -4.76, "r²SCAN+rVV10": -5.18, "optB88-vdW": -4.93, "RPBE": -3.87}], "agreement": {"margin": 0.05, "all methods but RPBE": {"on_each_member's_sign": {"agree": 37, "disagree": 0}, "on_each_pair's_order": {"agree": 565, "disagree": 3, "too_close_to_tell": 98}}, "all methods": {"on_each_member's_sign": {"agree": 37, "disagree": 0}, "on_each_pair's_order": {"agree": 514, "disagree": 31, "too_close_to_tell": 121}}, "r²SCAN+rVV10 against rev-vdW-DF2": {"on_each_member's_sign": {"agree": 37, "disagree": 0}, "on_each_pair's_order": {"agree": 580, "disagree": 1, "too_close_to_tell": 85}, "mean_difference": -0.395, "mean_absolute_difference_as_percent_of_the_mean_size": 8.2, "mean_absolute_difference_in_changes_between_members_as_percent_of_their_mean_size": 30.8}, "optB88-vdW against rev-vdW-DF2": {"on_each_member's_sign": {"agree": 37, "disagree": 0}, "on_each_pair's_order": {"agree": 588, "disagree": 0, "too_close_to_tell": 78}, "mean_difference": -0.174, "mean_absolute_difference_as_percent_of_the_mean_size": 3.6, "mean_absolute_difference_in_changes_between_members_as_percent_of_their_mean_size": 8.3}, "RPBE against rev-vdW-DF2": {"on_each_member's_sign": {"agree": 37, "disagree": 0}, "on_each_pair's_order": {"agree": 533, "disagree": 23, "too_close_to_tell": 110}, "mean_difference": 0.901, "mean_absolute_difference_as_percent_of_the_mean_size": 18.6, "mean_absolute_difference_in_changes_between_members_as_percent_of_their_mean_size": 35.1}}}]}